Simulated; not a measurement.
{"formula": "LaFeIrO6", "space_group": "P312", "property": "dielectric response", "method": {"name": "r²SCAN+U (U = 2.5 eV on Fe) finite displacements for the vibrations and the Born charges, by forces and Berry phases, and HSE06 perturbation theory for the electronic permittivity, at 0 K, in its magnetic order", "program": "dft", "known_error": "In our tests of this method on magnetic insulators in which HSE06 gave a value, most of them with a U, the electronic permittivity was typically 5% from the measured one (12 crystals, whose mean errors reached 10%), and the static one typically 7% (15, many measured at room temperature, whose mean errors reached 21%), but no tested crystal had a moment on a 4d or 5d metal."}, "notes": ["Perturbation theory here doesn't take r²SCAN with spin, so the electronic permittivity is HSE06's, on the same structure.", "The indices and the reflectance, at normal incidence, hold well below the gap and above the vibrations, and the polarisability is by Clausius and Mossotti's relation. A single permittivity is a mean over directions, and the single index and the reflectance follow from the mean electronic permittivity. The principal indices are listed lowest first, and the birefringence is their spread.", "Tensors have x along a and y in the plane of a and b, and a Born tensor is that of the atom at its site's listed position, with a row for each direction of the field.", "The listed frequencies are harmonic, at Γ and transverse, with each degenerate set given once. Stability away from Γ wasn't calculated.", "The static permittivity is for a cell that keeps its shape, so it leaves out any part from a piezoelectric strain.", "The values leave out spin–orbit coupling.", "The remaining notes are on the crystal's structure and ground state.", "The magnetic orders were compared without spin–orbit coupling, which is strong on Ir, and can change which is lowest.", "r²SCAN+U can choose the wrong magnetic order, or give one to a crystal that really has none."], "caution": "Some of these results are doubtful; see the notes after them.", "structure": {"cell": {"a": 5.201, "c": 5.139}, "sites": [["La", "1a", 0, 0, 0], ["Fe", "1d", "1/3", "2/3", 0.5], ["Ir", "1f", "2/3", "1/3", 0.5], ["O", "6l", -0.0116, 0.3651, 0.7093]], "relaxed_in": "r²SCAN+U (U = 2.5 eV on Fe)", "starting_structure": "a guess, made by putting other elements into another crystal's structure, and relaxing or resizing it with learned potentials"}, "values": {"static_permittivity": 30.2, "electronic_permittivity": 6.21, "ionic_permittivity": 24.0, "refractive_index": 2.49, "principal_refractive_indices": [2.211, 2.62, 2.62], "birefringence": 0.409, "reflectance_below_the_gap": 0.182, "electronic_polarisability_Å3_per_formula_unit": 18.2, "static_permittivity_tensor": [[34.0, 0, 0], [0, 34.0, 0], [0, 0, 22.8]], "electronic_permittivity_tensor": [[6.86, 0, 0], [0, 6.86, 0], [0, 0, 4.89]], "born_charges_e": [{"site": "La", "mean": 5.11, "tensor": [[4.51, 0, 0], [0, 4.51, 0], [0, 0, 6.3]]}, {"site": "Fe", "mean": 4.02, "tensor": [[5.35, 0, 0], [0, 5.35, 0], [0, 0, 1.37]]}, {"site": "Ir", "mean": 7.62, "tensor": [[8.8, 0, 0], [0, 8.8, 0], [0, 0, 5.26]]}, {"site": "O", "mean": -2.79, "tensor": [[-4.29, -0.4, -0.98], [-0.03, -1.93, 0.6], [-1.1, 0.69, -2.15]]}], "infrared_active_frequencies_cm-1": [99, 111, 138, 212, 240, 255, 286, 385, 419, 439, 519, 564, 590], "permittivity_that_each_adds": [3.24, 7.18, 0.98, 0.13, 0.53, 5.78, 0.03, 0.77, 0.55, 3.39, 0.31, 0.66, 0.49], "other_optical_frequencies_cm-1": [320, 554, 723], "highest_polar_longitudinal_frequency_cm-1": 724}, "ground_state": {"method": "r²SCAN+U", "program": "dft", "energy_above_hull_meV_per_atom": 10, "magnetic_order": "antiferromagnetic"}, "notes_on_the_results": {"notes": ["Of the 24.0 that the ions add to the mean permittivity, 7.18 comes from the vibration at 111 cm⁻¹ (kinetic energy 69% La, 14% Ir and 13% O), 5.78 from that at 255 cm⁻¹ (75% O and 21% Fe) and 3.39 from that at 439 cm⁻¹ (91% O). The lowest vibration that adds 0.1 or more is at 99 cm⁻¹ (51% La, 34% O and 15% Ir), and adds 3.24. The polar vibrations' mean frequency, weighted by what each adds and taken over inverse squares, is 148 cm⁻¹.", "The lowest optical vibration's kinetic energy is 51% La, 34% O and 15% Ir, and the highest one's 100% O.", "Where the gap without exact exchange is narrow or closed, as it is here, HSE06's electronic permittivity can be far off.", "A comparison in PBEsol, with a U of 3.5 eV on Fe and 2.5 eV on Ir, on the crystal relaxed again, gave no result. In PBEsol+U the least direct gap is only 0.24 eV, under our limit of 0.3 eV, below which the response to a field may not be converged. That relaxation, and any run in PBEsol with phonons or Berry phases, count in this record's times, but not in its values.", "The remaining notes are on the crystal's structure and ground state.", "The crystal has moments on Ir, which has no U, and in our tests on such compounds the gap in r²SCAN+U was typically a third of HSE06's."]}, "run_times": {"this_property": ["r²SCAN+U finite-difference Γ-point phonons with their ground state (18 atoms, 196 k-points, spin-polarised): 5.0 min on 16 vCPUs (AMD EPYC).", "r²SCAN+U single point with Berry-phase polarisation, 10 runs (18 atoms, 196 k-points, spin-polarised): 11 to 46 s each on 16 vCPUs (AMD EPYC), summing to 6.4 min.", "HSE06 single point (18 atoms, 48 k-points, spin-polarised): 45 s on 16 vCPUs (AMD EPYC).", "HSE06 DFPT permittivity and Born charges with their ground state (18 atoms, 48 k-points, further k-points of its own for the field's response, spin-polarised): 4.8 min on 32 vCPUs (AMD EPYC).", "PBEsol+U single point, 14 runs (18 atoms, spin-polarised): from 7 s (32 k-points, light settings) to 28 s (256 k-points) on 4 vCPUs (AMD EPYC), summing to 3.7 min.", "PBEsol+U search for the lowest filling of the orbitals, 2 runs (18 atoms, 12 k-points, spin-polarised, light settings): 7 to 10 s each on 4 vCPUs (AMD EPYC).", "PBEsol+U relaxation (18 atoms, 108 k-points, spin-polarised, 6 steps): 13 s on 16 vCPUs (AMD EPYC).", "PBEsol+U single point with band energies (18 atoms, 196 k-points, bands at 73 k-points, spin-polarised): 18 s on 16 vCPUs (AMD EPYC).", "PBEsol+U single point with band energies (18 atoms, 196 k-points, bands at 7 k-points, spin-polarised): 18 s on 4 vCPUs (AMD EPYC).", "Together these used 6.3 vCPU-hours."]}}